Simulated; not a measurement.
{"formula": "CuTi2Se4", "space_group": "C2/m", "property": "altermagnetism and spin splitting", "method": {"name": "r²SCAN", "program": "dft", "known_error": "Its classing of a given order agreed with a second analysis for all 137 antiferromagnets in our tests, so it is as sure as the calculated order and structure."}, "notes": ["The remaining notes are on the crystal's structure and ground state.", "Without a U, r²SCAN can turn an insulating sulfide or selenide with moments into a metal, as r²SCAN did GaV₄S₈ in our tests, though most such metals had no gap in HSE06 either."], "caution": "The crystal's structure or ground state is in some doubt; see the notes after the results.", "values": {"is_altermagnet": false, "largest_spin_moment_within_a_sphere_μB": 0.39}, "structure": {"cell": {"a": 13.662, "b": 3.611, "c": 6.237, "beta": 116.99}, "sites": [["Cu", "2a", 0, 0, 0], ["Ti", "4i", 0.2499, 0, 0.2374], ["Se", "4i", 0.1227, 0, 0.7858], ["Se", "4i", 0.3736, 0, 0.704]], "relaxed_in": "r²SCAN", "starting_structure": "a calculated one from the Alexandria database"}, "ground_state": {"method": "r²SCAN", "program": "dft", "energy_above_hull_meV_per_atom": 41, "magnetic_order": "antiferromagnetic", "kind_of_order_is_decided_in_this_method": false}, "notes_on_the_results": {"notes": ["In the calculated order, spins are parallel out to 3.74 Å, and opposed in all of the Ti–Ti pairs at 6.09 Å and in none at 6.17 Å. The real crystal's pattern can be another.", "It isn't an altermagnet, since a translation takes one spin's atoms to the other's, which makes the two spins' bands the same at every k-point. None of the orders that were searched is one.", "The remaining notes are on the crystal's structure and ground state.", "Another structure of this formula, one built by analogy with a form of CuTi₂S₄, in space group Fd-3m, lies 37 meV per atom below the crystal.", "The magnetic order is undecided, since the lowest states are too close to rank with confidence. DFT often gives a metal weak moments that the real one lacks, so this one's may not be real."]}}